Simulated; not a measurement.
{"formula": "MgSi0.25Ge0.75P2", "space_group": "I-42d", "property": "random alloy", "of": {"alloy": "MgSi1-xGexP2", "x": 0.75}, "method": {"name": "r²SCAN on a special quasirandom cell of 128 atoms, at 0 K and without the entropy of mixing; the gap is HSE06's without spin–orbit coupling, self-consistent on one k-point, plus what a dense mesh adds in the end members, and with degenerate band edges averaged", "program": "The DFT code, and icet 4.0 for the arrangement", "known_error": "In our tests on 14 alloys of tetrahedral semiconductors, the gap (with spin–orbit coupling, where that was calculated) was on average 0.2 eV narrower than the measured one (mostly at low temperature); outside the nitrides the bowing was on average 0.1 eV off, and usually too small; and six alloys' interaction parameters lay on average 0.03 eV from those fitted to phase diagrams, usually above."}, "notes": ["A point with no name holds a band edge of an end member, and in the alloy may lie on a valley's slope.", "The distances are means over each shared site's 4 nearest atoms.", "The formation energy is relative to hcp Mg, diamond Ge, diamond Si and black P (measured enthalpies usually start from red P or else from white P, which lies higher).", "Coordinates of k are in the reciprocal axes of the conventional cell."], "structure": {"cell": {"a": 5.755, "c": 10.505}, "sites": [["Mg", "4a", 0, 0, 0], [{"Si": 0.25, "Ge": 0.75}, "4b", 0, 0, 0.5], ["P", "8d", 0.2835, 0.25, 0.125]], "relaxed_in": "r²SCAN", "starting_structure": "one between the relaxed MgSiP2 and MgGeP2, both begun in the structure of MgSiP2, which is a calculated one from the Open Quantum Materials Database"}, "values": {"band_gap_eV": 2.07, "band_gap_with_spin_orbit_eV": 2.07, "gap_type": "direct", "valence_top_at": "Γ", "conduction_bottom_at": "Γ", "gaps_to_the_conduction_edge_at_other_points_eV": {"near k = (0.1, 0, 1)": 2.25}, "bowing_at_this_x_eV": 0.06, "end_members_gaps_in_this_structure_eV": {"MgSiP2": 2.0, "MgGeP2": 2.11}, "mixing_energy_meV_per_atom": 0.6, "interaction_parameter_eV_per_shared_site": 0.014, "formation_energy_eV_per_atom": -0.432, "density_g_per_cm3": 2.82, "volume_Å3_per_atom": 21.75, "volume_above_vegards_law_percent": 0.0, "mean_nearest_neighbour_distances_Å": {"Si–P": 2.26, "Ge–P": 2.33}}, "ground_state": {"method": "r²SCAN", "program": "dft", "energy_above_hull_meV_per_atom": 4}, "notes_on_the_results": {"notes": ["Among measured and predicted phases the hull is of MgP4 (P2_1/c), MgSiP2 (I-42d), Mg3P2 (Ia-3) and Ge, and lies 3 meV per atom below the end members in this structure, from which the mixing energy is taken.", "The structure is the supercell's average, in MgSiP2's symmetry, and the atoms lie up to 0.09 Å from its sites. A learned potential took the relaxation's first steps, and DFT finished it."]}, "run_times": {"this_property": ["r²SCAN single point, 2 runs (8 atoms): 9 s (245 k-points) and 12 s (75 k-points, spin-polarised) on 4 vCPUs (Intel Xeon).", "r²SCAN relaxation (8 atoms, 75 k-points, 5 steps): 9 s on 4 vCPUs (Intel Xeon 6975P-C).", "r²SCAN single point with band energies, 2 runs (8 atoms, 75 k-points): 7 s (bands at 3 k-points) and 12 s (bands at 59 k-points) on 4 vCPUs (Intel Xeon).", "The learned potential PET-MAD, first guess at the structure, which DFT may not use (8 atoms): 14 s on 4 vCPUs (AMD EPYC).", "r²SCAN single point, 4 runs (8 atoms): from 8 s (245 k-points) to 11 s (128 k-points) on 4 vCPUs, summing to 38 s.", "r²SCAN relaxation (8 atoms, 75 k-points, 5 steps): 9 s on 4 vCPUs (Intel Xeon).", "r²SCAN relaxation (128 atoms, 2×2×2 k-mesh, 4 steps): 2.4 min on 16 vCPUs (Intel Xeon).", "r²SCAN single point with band energies, 4 runs (8 atoms): from 6 s (75 k-points, bands at 11 k-points) to 8 s (75 k-points, bands at 38 k-points) on 4 vCPUs, summing to 28 s.", "r²SCAN single point with band energies (128 atoms, 1 k-point, bands at 9 k-points): 63 s on 16 vCPUs (AMD EPYC).", "The learned potential PET-MAD, relaxations of the shaken end members, with the choice of their supercell (128 atoms): 50 s on 4 vCPUs (Intel Xeon).", "HSE06 single point with band energies, 4 runs (8 atoms, bands at 5 k-points): from 13 s (75 k-points) to 18 s (16 k-points) on 16 vCPUs, summing to 59 s.", "icet and the learned potential PET-MAD, search for a special quasirandom structure, and its relaxation to start DFT from (128 atoms): 30 s on 4 vCPUs (Intel Xeon).", "r²SCAN+SOC single point with band energies, 2 runs (8 atoms, 16 k-points, bands at 5 k-points): 10 to 15 s each on 4 vCPUs.", "HSE06 single point with unfolded bands (128 atoms, 1 k-point, bands at 3 k-points): 23 min on 32 vCPUs (Intel Xeon).", "Together these used 14 vCPU-hours.", "Its runs, timed or not, include those on its pure end members."]}}